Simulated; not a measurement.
{"material": "amorphous Si₄₆Ge₃₂Al₂₂ oxide", "family": "silicate glasses and oxynitrides", "design": {"base": "Si", "second": "Al", "second_percent": 22, "third": "Ge", "third_percent": 32, "fourth": null, "fourth_percent": 0, "nitrogen": 0}, "nominal_atomic_percent": {"Al": 7.61, "Ge": 11.07, "O": 65.4, "Si": 15.92}, "method": "One cell of this glass, which learned potentials quenched from the melt and DFT then relaxed. One cell's values scatter about the glass's. Springs kept the hot anions from pairing. So fast a quench leaves more disorder than a real glass has, and the composition may really crystallise or unmix. VASP then calculated the cells in r²SCAN+rVV10 at one k-point, without spin. A cell counts as relaxed if no force is over 0.15 eV/Å. A learned potential proposes how the ions follow a strain or a field, and directions in which it slides are pinned. That can leave one cell's modulus a fifth too high. The moduli are Voigt's averages, an upper bound. Neighbours are counted within 1.32 times the cation's usual distance to its three nearest anions, and their means are over the cations. The mean bond length averages each kind of bond's median. The formation energy is from the elements' crystals and molecules, whose runs had their own cutoff and k-meshes, with no correction. The electrons' responses are plain r²SCAN's. The spectrum is of independent electrons on a finer mesh, with the empty bands raised by HSE06's shift. Tauc's line is fitted where α is 30,000 to 200,000 per cm, and no gap is given where it ends well below the cells' lowest transitions. The index is at 633 nm, from ε∞ in a finite field, with that spectrum's dispersion.", "check_against_measurements": {"summary": "Against measurements on dense films and bulk glasses of oxides and oxynitrides, this method's mean error, and its root-mean-square error in a change, were: density 1% low and 5% (45 cases); Young's modulus 18% low and 21% (29 cases); index 1% high and 3% (34 cases); dielectric constant κ 3% low and 37% (76 cases); Tauc gap 13% low and 23% (31 cases, and 1 with no value). Over amorphous materials of all sorts, they were 1% high and 2% for 50 bond lengths, and 1% high and 13% for 53 coordination numbers. No formation energy or thermal conductivity was compared.", "properties": {"density": {"bar": "met", "least_change_taken_as_resolved": "12%"}, "Young's modulus": {"bar": "missed, with an error in a change of 21% (23% among films), against a bar of 11% and 64% for predicting no change", "least_change_taken_as_resolved": "26%"}, "refractive index": {"bar": "missed, with an error in a change of 4.1% among films, against a bar of 3.5% and 19% for predicting no change", "least_change_taken_as_resolved": "7%"}, "dielectric constant κ": {"bar": "missed, with an error in a change of 37% (45% among films), against a bar of 15% and 90% for predicting no change", "least_change_taken_as_resolved": "45%"}, "Tauc gap": {"bar": "missed, with an error in a change of 23%, against a bar of 9% and 39% for predicting no change", "least_change_taken_as_resolved": "26%"}, "mean bond length": {"bar": "missed, with an error in a change of 2.7% among films, against a bar of 2% and 22% for predicting no change", "least_change_taken_as_resolved": "4%"}, "mean coordination number": {"bar": "missed, with an error in a change of 13% (15% among films), against a bar of 10% and 69% for predicting no change", "least_change_taken_as_resolved": "17%"}}}, "atoms_in_the_cell": {"Al": 6, "Ge": 11, "O": 63, "Si": 16}, "density_g_per_cm3": 2.668, "youngs_modulus_gpa": 60.105, "mean_coordination": 4.152, "mean_bond_length_angstrom": 1.704, "formation_energy_ev_per_atom": -2.525, "static_dielectric_constant": 4.438, "refractive_index": 1.51, "tauc_gap_ev": 5.918, "bulk_modulus_gpa": 38.871, "shear_modulus_gpa": 24.191, "electronic_dielectric_constant": 2.25, "hse06_gap_between_levels_at_gamma_ev": 5.023, "failures": [], "structure_from_the_learned_potential": {"cubic_cell_side_angstrom": 11.491, "positions_angstrom": {"Al": [[9.824, 3.466, 10.648], [7.124, 2.898, 10.024], [4.251, 11.113, 5.274], [2.718, 1.867, 10.693], [0.803, 0.671, 9.241], [0.822, 3.973, 1.014]], "Ge": [[0.965, 11.101, 0.853], [10.688, 5.804, 5.76], [1.372, 6.546, 10.778], [8.618, 5.343, 8.298], [1.384, 6.637, 7.74], [3.665, 2.664, 1.548], [5.447, 8.811, 8.353], [6.818, 7.849, 1.992], [5.269, 0.709, 10.85], [2.122, 1.228, 3.686], [7.798, 3.131, 3.794]], "O": [[1.749, 9.58, 0.637], [2.935, 6.812, 6.902], [1.274, 0.343, 2.39], [2.058, 2.698, 0.762], [6.164, 4.272, 10.356], [7.021, 5.457, 7.638], [6.268, 1.318, 9.233], [7.777, 2.987, 2.052], [2.685, 0.244, 4.952], [8.974, 6.754, 9.276], [4.841, 5.339, 6.215], [10.679, 0.13, 9.417], [10.924, 3.553, 9.346], [6.944, 6.466, 5.153], [11.119, 6.761, 10.815], [5.977, 10.707, 11.359], [10.684, 3.673, 0.619], [3.826, 9.498, 8.437], [3.944, 1.177, 0.505], [1.377, 4.71, 10.8], [6.179, 6.9, 0.687], [4.048, 8.387, 0.246], [8.256, 1.527, 4.449], [5.731, 0.276, 4.686], [1.399, 4.852, 8.133], [7.674, 9.195, 1.269], [3.806, 3.212, 10.265], [7.811, 0.342, 1.47], [8.486, 3.945, 9.401], [9.781, 5.005, 7.057], [6.299, 1.99, 0.102], [3.053, 8.654, 2.707], [10.199, 9.056, 9.958], [1.348, 4.518, 2.563], [6.448, 10.307, 8.233], [3.859, 6.879, 4.388], [5.634, 8.432, 3.096], [11.304, 7.408, 8.247], [6.282, 2.911, 4.705], [4.513, 0.194, 7.215], [1.884, 11.349, 8.143], [1.581, 2.346, 9.309], [2.471, 4.752, 5.01], [8.486, 10.769, 10.713], [4.22, 5.906, 10.783], [11.251, 4.549, 4.698], [0.64, 6.658, 6.085], [1.485, 0.506, 10.908], [3.618, 2.057, 3.136], [2.13, 7.173, 9.374], [1.946, 6.987, 0.868], [8.006, 6.881, 2.776], [6.97, 1.155, 6.779], [5.803, 7.769, 7.04], [8.574, 2.257, 11.096], [9.557, 6.844, 4.912], [1.137, 2.504, 4.273], [4.615, 4.035, 1.123], [3.864, 0.437, 9.711], [8.543, 4.633, 4.077], [10.776, 10.798, 0.471], [5.771, 7.933, 9.802], [4.189, 9.429, 5.026]], "Si": [[10.4, 7.513, 9.552], [10.079, 10.565, 10.484], [7.715, 1.851, 0.95], [6.137, 6.242, 6.535], [5.036, 7.281, 11.09], [4.189, 8.353, 3.85], [3.417, 11.052, 8.371], [7.498, 10.561, 0.477], [6.114, 0.355, 7.862], [1.219, 4.144, 4.135], [4.695, 4.355, 10.96], [8.235, 6.227, 4.232], [0.975, 3.897, 9.319], [2.71, 8.405, 1.164], [6.76, 1.385, 5.158], [3.421, 5.926, 5.628]]}}, "structure_relaxed_by_dft": {"cubic_cell_side_angstrom": 11.46, "positions_angstrom": {"Al": [[9.791, 3.452, 10.613], [7.099, 2.877, 9.999], [4.25, 11.073, 5.277], [2.7, 1.851, 10.661], [0.777, 0.686, 9.196], [0.814, 3.971, 1.009]], "Ge": [[0.944, 11.071, 0.841], [10.672, 5.816, 5.751], [1.383, 6.549, 10.755], [8.602, 5.317, 8.281], [1.399, 6.642, 7.72], [3.641, 2.661, 1.542], [5.43, 8.776, 8.322], [6.806, 7.81, 1.98], [5.239, 0.702, 10.828], [2.106, 1.219, 3.678], [7.794, 3.124, 3.794]], "O": [[1.747, 9.56, 0.621], [2.954, 6.813, 6.881], [1.247, 0.352, 2.38], [2.032, 2.688, 0.75], [6.16, 4.268, 10.333], [7.012, 5.424, 7.603], [6.239, 1.316, 9.212], [7.756, 2.987, 2.054], [2.686, 0.229, 4.934], [8.941, 6.714, 9.287], [4.833, 5.307, 6.191], [10.618, 0.159, 9.377], [10.898, 3.584, 9.322], [6.924, 6.441, 5.117], [11.099, 6.767, 10.818], [5.937, 10.663, 11.346], [10.645, 3.674, 0.617], [3.807, 9.461, 8.413], [3.915, 1.162, 0.515], [1.384, 4.71, 10.772], [6.152, 6.854, 0.687], [4.046, 8.374, 0.24], [8.257, 1.518, 4.439], [5.723, 0.263, 4.674], [1.422, 4.857, 8.102], [7.662, 9.152, 1.257], [3.812, 3.178, 10.242], [7.781, 0.332, 1.479], [8.463, 3.902, 9.361], [9.767, 4.996, 7.036], [6.275, 1.986, 0.109], [3.063, 8.67, 2.706], [10.159, 9.041, 9.915], [1.358, 4.507, 2.556], [6.428, 10.273, 8.218], [3.848, 6.845, 4.354], [5.636, 8.408, 3.095], [11.264, 7.353, 8.241], [6.271, 2.902, 4.699], [4.498, 0.183, 7.19], [1.859, 11.311, 8.114], [1.575, 2.346, 9.276], [2.46, 4.73, 5.02], [8.433, 10.75, 10.668], [4.191, 5.89, 10.733], [11.222, 4.551, 4.692], [0.654, 6.684, 6.062], [1.464, 0.503, 10.86], [3.599, 2.059, 3.136], [2.139, 7.191, 9.351], [1.958, 6.973, 0.884], [8.003, 6.836, 2.747], [6.966, 1.141, 6.763], [5.804, 7.744, 7.004], [8.555, 2.242, 11.074], [9.536, 6.853, 4.905], [1.118, 2.498, 4.269], [4.587, 4.043, 1.122], [3.838, 0.429, 9.683], [8.55, 4.617, 4.094], [10.721, 10.779, 0.459], [5.769, 7.905, 9.773], [4.194, 9.387, 5.044]], "Si": [[10.362, 7.49, 9.548], [10.025, 10.551, 10.438], [7.692, 1.843, 0.957], [6.128, 6.214, 6.505], [5.02, 7.255, 11.053], [4.189, 8.33, 3.849], [3.391, 11.015, 8.345], [7.465, 10.523, 0.477], [6.101, 0.352, 7.843], [1.217, 4.137, 4.128], [4.685, 4.344, 10.925], [8.229, 6.212, 4.215], [0.986, 3.904, 9.287], [2.715, 8.398, 1.168], [6.758, 1.372, 5.144], [3.42, 5.908, 5.61]]}}, "run_times": ["melt and quench on the learned potential PET-MAD-S 1.6 (with VASP's single points, to correct its pressure), 6 runs (96 to 101 atoms): 6,565 to 11,265 s each on 4 vCPUs (AMD EPYC).", "r²SCAN+rVV10 relaxation in VASP, 6 runs (96 to 101 atoms): 393 to 718 s each on 16 vCPUs (AMD EPYC, Intel Xeon).", "r²SCAN response to a field in VASP, 4 runs (96 to 101 atoms): 1,812 to 2,351 s each on 16 vCPUs (AMD EPYC).", "r²SCAN+rVV10 force constants in VASP, 4 runs (96 to 101 atoms): 1,128 to 1,766 s each on 16 vCPUs (AMD EPYC, Intel Xeon).", "r²SCAN+rVV10 elastic constants in VASP, 6 runs (96 to 101 atoms): 1,238 to 2,259 s each on 16 vCPUs (AMD EPYC, Intel Xeon).", "HSE06 levels in VASP, 4 runs (96 to 101 atoms): 144 to 275 s each on 16 vCPUs (AMD EPYC).", "r²SCAN optical spectrum in VASP, 4 runs (96 to 101 atoms): 560 to 1,076 s each on 16 vCPUs (AMD EPYC, Intel Xeon).", "r²SCAN response to a field in VASP (again, by damped steps, as the Born charges had missed their sum rule), 3 runs (96 to 101 atoms): 2,351 to 4,087 s each on 16 vCPUs (AMD EPYC)."]}